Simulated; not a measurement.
{"formula": "MgIrP", "space_group": "Pnma", "property": "electric field gradients and quadrupole couplings", "method": {"name": "r²SCAN", "program": "dft", "known_error": "These runs use's own PAW data, which differ from the ground state's."}, "notes": ["The gradients are for atoms at rest. Vzz is the tensor's principal value of largest size. A coupling is the size of eQVzz/h, for the isotope's tabulated quadrupole moment Q (Stone, IAEA, INDC(NDS)-0833, 2021).", "Spin–orbit coupling is left out, which can move the gradients at and beside Ir. In our tests it moved some heavy elements' by next to nothing, and Bi's in Bi₂Se₃ by over half."], "caution": "Some of these results are doubtful; see the notes after them.", "values": {"sites": {"Mg": {"Vzz_1e21_V_per_m2": -0.51, "asymmetry": 0.34, "isotope": "25Mg", "quadrupole_coupling_size_MHz": 2.46, "highest_NQR_line_MHz": 0.724}, "Ir": {"Vzz_1e21_V_per_m2": 14.3, "asymmetry": 0.98, "isotope": "191Ir", "quadrupole_coupling_size_MHz": 282, "highest_NQR_line_MHz": 162}, "P": {"Vzz_1e21_V_per_m2": 2.76, "asymmetry": 0.91}}}, "structure": {"cell": {"a": 6.392, "b": 3.882, "c": 7.158}, "sites": [["Mg", "4c", 0.0188, 0.25, 0.1712], ["Ir", "4c", 0.1593, 0.25, 0.5644], ["P", "4c", 0.2915, 0.25, 0.8703]], "relaxed_in": "r²SCAN", "starting_structure": "a calculated one from the Open Quantum Materials Database"}, "ground_state": {"method": "r²SCAN", "program": "dft", "energy_above_hull_meV_per_atom": 22, "magnetic_order": "none"}, "notes_on_the_results": {"notes": ["By Löwdin's projections in the DFT code, Ir's d orbitals hold 8.31 electrons, and dxy + dx²−y² − (dxz + dyz)/2 − dz² is +0.16, with z along the axis of Vzz. These counts move charge from anions to cations, so they compare only between sites with like neighbours, and to about 0.03 electron. A positive imbalance makes Vzz more positive, but uneven p orbitals, which aren't counted, often outweigh it.", "The gradient at Ir is less sure than the known error says.", "At Mg and P, a coarser mesh of k-points may change the gradient by up to a quarter, or by 0.04 × 10²¹ V/m² where it is small.", "Where the asymmetry is near 1, Vzz's sign and axis say little."]}, "run_times": {"this_property": ["r²SCAN single point with electric field gradients (12 atoms, 1,008 k-points): 81 s on 4 vCPUs (Intel Xeon).", "r²SCAN single point with electric field gradients on a coarser k-mesh as a check (12 atoms, 540 k-points): 21 s on 4 vCPUs (Intel Xeon).", "r²SCAN single point (12 atoms, 500 k-points): 34 s on 4 vCPUs (Intel Xeon).", "Together these used 9.1 vCPU-minutes."]}}